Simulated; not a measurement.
{"formula": "VSi2", "space_group": "P6_222", "property": "surface energy and work function", "of": {"face": "(1 0 -1 1)", "termination": "half a plane of Si, with Si at 0.60 Å beneath it as cut"}, "method": {"name": "r²SCAN on a slab", "program": "dft", "known_error": "In our r²SCAN tests, work functions were 0.2 eV too low on average and up to 0.7 (37 faces of 16 crystals), and five elements' mean surface energies within 21% of measurement; compounds' are untested."}, "notes": ["The surface stress is rough: in our test on one face of a metal, it went from 0.8 to 1.9 N/m with the mesh and the thickness.", "The cut leaves half of one plane on each side, and a face that ends in a whole plane can have very different values. The measurements needn't be of this ending.", "The cut breaks 29.7 Si–Si (2.46 to 2.65 Å), 29.7 V–Si (2.49 to 2.65 Å) and 5.9 V–V (3.09 Å) bonds per nm², for the two new faces together.", "The slab is bare and stoichiometric. A learned potential (PET-OMat) chose its cut and starting positions, from which r²SCAN relaxed it. A reconstruction may have been missed, and no other thickness was tried."], "caution": "Some of these results are doubtful; see the notes after them.", "values": {"surface_energy_J_per_m2": 2.14, "work_function_eV": 4.72, "tensile_surface_stress_averaged_over_directions_N_per_m": 2.5, "outer_atoms_move_out_from_slab_middle_A": {"Si": -0.11}}, "measured": ["The measured work function is 4.63 eV, on a bulk sample (quoted by Drummond, 1999).", "A measured value depends on the face, and on how clean and flat the surface was.", "Measured on VSi2 (P6222): work function 3.2 eV (298 K)."], "structure": {"cell": {"a": 4.53, "c": 6.325}, "sites": [["V", "3c", 0.5, 0, 0], ["Si", "6i", 0.1626, 0.3252, 0]], "relaxed_in": "r²SCAN", "starting_structure": "a calculated one from the Materials Project", "slab": {"atoms": 36, "thickness_A": 13.3, "surface_cell": {"a": 4.53, "b": 7.78, "gamma": 73.1}}}, "ground_state": {"method": "r²SCAN", "program": "dft", "energy_above_hull_meV_per_atom": 0, "magnetic_order": "ferromagnetic", "kind_of_order_is_decided_in_this_method": false}, "notes_on_the_results": {"notes": ["The slab loses the crystal's weak moments, of up to 0.18 μB, so its energy is counted from the crystal without them. A run can lose moments even where they would lower its energy, so a slab with moments may be lower.", "Another cut of this face gives 2.3 J/m², as the mean of its two sides.", "The remaining notes are on the crystal's structure and ground state.", "The magnetic order is undecided, since the lowest states are too close to rank with confidence. DFT often gives a metal weak moments that the real one lacks, so this one's may not be real."]}, "run_times": {"this_property": ["The learned potential PET-OMat, first guess at the structure, which DFT may not use (9 atoms): 6 s on 4 vCPUs (AMD EPYC).", "The learned potential PET-OMat, screening and relaxations of candidate slabs, 4 runs (at most 96 atoms): from 25 s (1 face) to 1.8 min (14 faces) on 16 vCPUs, summing to 4.0 min.", "r²SCAN relaxation in a fixed cell, 6 runs (spin-polarised, cell with vacuum): from 2.1 min (18 atoms, 64 k-points, 4 steps) to 25 min (36 atoms, 40 k-points, 7 steps) on 16 vCPUs, summing to 84 min.", "r²SCAN single point, 13 runs: from 42 s (9 atoms, 1,584 k-points, spin-polarised) to 16 min (54 atoms, 60 k-points, spin-polarised, cell with vacuum) on 16 vCPUs, summing to 72 min.", "r²SCAN single point (9 atoms, 1,680 k-points): 98 s on 4 vCPUs (AMD EPYC).", "Together these used 43 vCPU-hours.", "These runs were for 5 cuts of its faces together."]}}